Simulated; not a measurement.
{"formula": "Mg2FeO2(BO3)", "space_group": "Pbam", "property": "dielectric response", "method": {"name": "r²SCAN+U (U = 2.5 eV on Fe) finite displacements for the vibrations and the Born charges, by forces and Berry phases, and HSE06 perturbation theory for the electronic permittivity, at 0 K, in its magnetic order", "program": "dft", "known_error": "In our tests of this method on magnetic insulators in which HSE06 gave a value, most of them with a U, the electronic permittivity was typically 5% from the measured one (12 crystals, whose mean errors reached 10%), and the static one typically 7% (15, many measured at room temperature, whose mean errors reached 21%)."}, "notes": ["Perturbation theory here doesn't take r²SCAN with spin, so the electronic permittivity is HSE06's, on the same structure.", "The indices and the reflectance, at normal incidence, hold well below the gap and above the vibrations, and the polarisability is by Clausius and Mossotti's relation. A single permittivity is a mean over directions, and the single index and the reflectance follow from the mean electronic permittivity. The principal indices are listed lowest first, and the birefringence is their spread.", "Tensors have x along a and y in the plane of a and b, and a Born tensor is that of the atom at its site's listed position, with a row for each direction of the field. An element's sites are numbered in the structure's order.", "The listed frequencies are harmonic, at Γ and transverse, with each degenerate set given once. Stability away from Γ wasn't calculated.", "The remaining notes are on the crystal's structure and ground state.", "In our tests on oxides, the gap in r²SCAN with a U missed measured ones by 0.5 eV on average, and was about as often too wide as too narrow.", "r²SCAN+U can choose the wrong magnetic order, or give one to a crystal that really has none."], "values": {"static_permittivity": 11.0, "electronic_permittivity": 3.47, "ionic_permittivity": 7.54, "refractive_index": 1.86, "principal_refractive_indices": [1.826, 1.842, 1.922], "birefringence": 0.096, "reflectance_below_the_gap": 0.091, "electronic_polarisability_Å3_per_formula_unit": 9.26, "static_permittivity_tensor": [[9.03, 0, 0], [0, 9.49, 0], [0, 0, 14.5]], "electronic_permittivity_tensor": [[3.34, 0, 0], [0, 3.39, 0], [0, 0, 3.69]], "born_charges_e": [{"site": "Mg1", "mean": 2.1, "tensor": [[2.54, 0.39, 0], [-0.02, 1.77, 0], [0, 0, 1.99]]}, {"site": "Mg2", "mean": 2.23, "tensor": [[2.43, 0.26, 0], [0.17, 2.16, 0], [0, 0, 2.09]]}, {"site": "Mg3", "mean": 2.14, "tensor": [[2.45, -0.27, 0], [-0.06, 1.97, 0], [0, 0, 1.98]]}, {"site": "Fe", "mean": 3.38, "tensor": [[2.49, 0.17, 0], [0.42, 3.09, 0], [0, 0, 4.54]]}, {"site": "B", "mean": 2.18, "tensor": [[2.44, -0.02, 0], [-0.1, 3.25, 0], [0, 0, 0.83]]}, {"site": "O1", "mean": -2.1, "tensor": [[-1.94, 0.14, 0], [0.15, -1.59, 0], [0, 0, -2.77]]}, {"site": "O2", "mean": -2.15, "tensor": [[-2.07, -0.24, 0], [-0.21, -1.58, 0], [0, 0, -2.8]]}, {"site": "O3", "mean": -1.8, "tensor": [[-2.47, 0.01, 0], [-0.03, -1.62, 0], [0, 0, -1.31]]}, {"site": "O4", "mean": -1.9, "tensor": [[-1.71, -0.24, 0], [-0.21, -2.75, 0], [0, 0, -1.25]]}, {"site": "O5", "mean": -1.9, "tensor": [[-1.69, 0.18, 0], [0.38, -2.75, 0], [0, 0, -1.26]]}], "infrared_active_frequencies_cm-1": [143, 145, 162, 167, 193, 202, 226, 228, 242, 260, 271, 300, 313, 315, 340, 345, 357, 358, 367, 368, 374, 379, 397, 402, 413, 414, 444, 454, 457, 491, 492, 501, 552, 566, 620, 631, 640, 657, 659, 698, 705, 950, 953, 1223, 1261, 1321, 1326], "permittivity_that_each_adds": [0.74, 0.0, 0.26, 0.0, 0.29, 0.0, 0.0, 0.0, 0.08, 0.11, 0.13, 0.09, 0.21, 1.15, 0.07, 0.03, 0.0, 0.13, 0.0, 0.08, 1.02, 0.41, 0.26, 0.75, 0.0, 0.39, 0.01, 0.04, 0.53, 0.13, 0.07, 0.0, 0.1, 0.0, 0.01, 0.01, 0.01, 0.0, 0.0, 0.0, 0.09, 0.0, 0.0, 0.2, 0.05, 0.06, 0.0], "other_optical_frequencies_cm-1": [82, 101, 121, 127, 155, 167, 169, 171, 188, 191, 230, 230, 243, 246, 256, 257, 265, 272, 282, 307, 308, 316, 323, 326, 335, 336, 341, 354, 359, 361, 381, 382, 388, 402, 411, 411, 417, 422, 450, 500, 524, 553, 596, 597, 629, 642, 643, 662, 664, 704, 705, 705, 949, 949, 1230, 1314, 1317, 1345], "highest_polar_longitudinal_frequency_cm-1": 1375}, "measured": ["Measured: refractive index 1.85 (ludwigite, at 589 nm, least principal value).", "Measured: refractive index 1.985 (ludwigite, at 589 nm, greatest principal value)."], "structure": {"cell": {"a": 9.265, "b": 12.317, "c": 3.007}, "sites": [["Mg", "2a", 0, 0, 0], ["Mg", "2d", 0, 0.5, 0.5], ["Mg", "4g", 0.0019, 0.282, 0], ["Fe", "4h", 0.239, 0.1161, 0.5], ["B", "4h", 0.2261, 0.8601, 0.5], ["O", "4g", 0.107, 0.1432, 0], ["O", "4g", 0.1169, 0.5766, 0], ["O", "4h", 0.1257, 0.3576, 0.5], ["O", "4h", 0.1491, 0.7632, 0.5], ["O", "4h", 0.1491, 0.9566, 0.5]], "relaxed_in": "r²SCAN+U (U = 2.5 eV on Fe)", "starting_structure": "a calculated one from the Materials Project"}, "ground_state": {"method": "r²SCAN+U", "program": "dft", "energy_above_hull_meV_per_atom": 0, "magnetic_order": "antiferromagnetic"}, "notes_on_the_results": {"notes": ["Of the 7.54 that the ions add to the mean permittivity, 1.15 comes from the vibration at 315 cm⁻¹ (kinetic energy 55% Mg and 36% O), 1.02 from that at 374 cm⁻¹ (50% O and 37% Mg) and 0.75 from that at 402 cm⁻¹ (75% O and 22% Mg). The lowest vibration that adds 0.1 or more is at 143 cm⁻¹ (36% Mg, 33% Fe and 30% O), and adds 0.74. The polar vibrations' mean frequency, weighted by what each adds and taken over inverse squares, is 275 cm⁻¹.", "The lowest optical vibration's kinetic energy is 43% Fe, 35% O and 21% Mg, and the highest one's 71% B and 29% O.", "The structure's symmetry forbids piezoelectricity.", "For comparison, the crystal was relaxed again and calculated wholly in PBEsol, with a U of 3.5 eV on Fe. Its volume there is 0.3% larger. Its gap on the k-mesh is then 1.31 eV. That gives a mean electronic permittivity of 4.05 and a static one of 12.6, with the lowest vibration at 77 cm⁻¹. That relaxation, and any run in PBEsol with phonons or Berry phases, count in this record's times, but not in its values."]}, "run_times": {"this_property": ["r²SCAN+U finite-difference Γ-point phonons with their ground state (36 atoms, 60 k-points, spin-polarised): 34 min on 16 vCPUs (Intel Xeon).", "r²SCAN+U single point with Berry-phase polarisation, 37 runs (36 atoms, 120 k-points, spin-polarised): 51 s to 3.1 min each on 16 vCPUs, summing to 58 min.", "HSE06 single point (36 atoms, 12 k-points, spin-polarised): 1.7 min on 16 vCPUs (Intel Xeon).", "HSE06 DFPT permittivity and Born charges with their ground state (36 atoms, 12 k-points, further k-points of its own for the field's response, spin-polarised): 17 min on 32 vCPUs (Intel Xeon).", "PBEsol+U single point (36 atoms, 28 k-points, spin-polarised): 50 s on 4 vCPUs (Intel Xeon).", "PBEsol+U single point (36 atoms, 108 k-points, spin-polarised): 15 s on 16 vCPUs (AMD EPYC).", "PBEsol+U relaxation (36 atoms, 28 k-points, spin-polarised, 5 steps): 25 s on 16 vCPUs (Intel Xeon).", "PBEsol+U single point with band energies, 2 runs (36 atoms, 108 k-points, spin-polarised): 43 s (bands at 5 k-points) and 69 s (bands at 64 k-points) on 16 vCPUs (Intel Xeon).", "PBEsol+U DFPT Γ-point phonons, permittivity and Born charges with their ground state (36 atoms, 72 k-points, further k-points of its own for the field's response, spin-polarised): 17 min on 16 vCPUs (Intel Xeon).", "Together these used 39 vCPU-hours."]}}